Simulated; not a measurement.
{"material": "amorphous SiO₂/largely crystalline HfO₂ with an oxide layer of 75% Gd and 25% Ra", "family": "dipole layers between amorphous silica and largely crystalline hafnia", "design": {"dopant": "Gd", "codopant": "Ra", "share": 25}, "added_cations_1e14_per_cm2": {"Gd": 5.44, "Ra": 1.81}, "method": "Learned potentials made this structure. NEP89 quenched the two films, and PET-MAD relaxed them, and then, with every mass set to 25 u, melted the middle of the stack at 5000 K, held it at 3200 K for 4.5 ps, cooled it to 1400 K in 9 ps and then to 100 K, and relaxed it. r²SCAN in VASP at 420 eV (PAW, Γ point, dipole correction) then relaxed it for up to 12 steps, towards 0.12 eV/Å. Atoms tagged 0 stayed where the potentials put them, and those tagged 2 moved as one body. A threshold shift is the vacuum step of a blank, which is the same stack with a layer of HfO₂, less this stack's. The learned potential is poor for open 4f shells, so it melted Y in place of Gd, and only the DFT relaxation tells the two apart. There Gd is trivalent, with its 4f electrons held in the core, so their levels are left out of the gap. Our DFT code has no PAW file of Eu, Gd or Yb with 4f in the core, so VASP calculated these cells. The undoped ones are our DFT code's.", "check_against_measurements": "This method missed its check: for six elements, differences between mean shifts were 0.32 V off, where 0.25 was allowed and predicting no change gives 0.44. That supports a large change's direction, and not its size. The other quantities are unchecked. Measured with Gd alone, in other stacks: about −0.35 V from a cap of unknown dose, though +0.11 V without the gate's silicon overlayer (Caraveo-Frescas et al., Applied Physics Letters, 2012). No measured shift was compared for Ra.", "limits": "There is no silicon channel, gate metal or fixed charge, and the layer was put at the interface by hand. The potentials have no explicit long-range electrostatics. PET-MAD's energies favour large dipoles more than r²SCAN's do, so it probably exaggerates differences between layers. The slab's free faces can set its gap. The melt's height is fixed by an assumed volume for each oxide, which the added thickness mostly repeats.", "note": "This is one small glass. Its step scatters from glass to glass by 0.6 to 1.2 V, depending on the layer, so only the mean of many is a prediction. A state's shares are of its weight inside VASP's PAW spheres, and another division would give other shares.", "zero_of_the_shifts": "The blank only adds HfO₂ to HfO₂, which should shift nothing, yet its vacuum step lies 0.26 ± 0.05 V from that of the stack with no layer, for an unknown cause. So the zero of these shifts is unsure by about that much, and those from the blank were mostly more negative than the measured ones.", "threshold_shift_of_all_cells_V": {"mean": -0.665, "standard_error": 0.073, "cells": 128, "mean_from_the_stack_with_no_layer": -0.4}, "r2SCAN": {"vacuum_step_hafnia_less_silica_eV": -0.658, "slab_gap_eV": 3.985, "highest_filled_state_shares": {"O": 0.92, "Si": 0.0, "Hf": 0.08, "Gd": 0.0, "Ra": 0.0}, "lowest_empty_state_shares": {"O": 0.23, "Si": 0.0, "Hf": 0.65, "Gd": 0.08, "Ra": 0.03}, "threshold_shift_V": -1.341, "largest_force_left_eV_per_angstrom": 2.086, "dopants": {"Gd": {"effective_coordination_number": 5.19, "oxygen_bond_angstrom": 2.295, "share_of_its_oxygens_on_Si": 0.71, "share_of_its_oxygens_on_Hf": 0.33}, "Ra": {"effective_coordination_number": 5.22, "oxygen_bond_angstrom": 2.769, "share_of_its_oxygens_on_Si": 0.17, "share_of_its_oxygens_on_Hf": 0.92}}, "Si_O_Si_bridges": 40, "oxygens_on_one_Si": 16, "O_O_bonds": 0}, "HSE06_on_that_structure": {"slab_gap_eV": 4.968}, "structure_from_the_learned_potentials": {"cell_angstrom": [10.5, 10.5, 29.0], "elements": "O O O O Si O O Si O O O Si O O Si O O Si O O O O O O O O O O Si O Si O Si O O Si O Si O O O O Si O Si O O Si O O Si Si Si O O Si O O O O O Si Si O Si Si O Si Si Si O O O O O O O O O O O Hf Hf O Hf Hf O O O O O O O O O O O O O Hf O Hf O Hf O O O Hf O O O O Hf O O O O O Hf O Hf O Hf Hf Hf Hf Hf Hf Hf Hf O O O Hf Hf O O Hf O O O Hf O Hf Gd Gd Gd Ra O O O O O O O O O Gd Ra Gd Gd O O", "tags": "1011110101001111001100110100100110001000100101010101011100000001010010011121111122212121112221212222221212111222111122121121111121221222222211121111111111111111111", "positions_angstrom": [[1.078, 2.054, 9.57], [8.316, 8.392, 5.183], [4.799, 4.133, 11.822], [2.074, 0.543, 11.924], [5.571, 10.324, 11.909], [10.108, 7.417, 14.462], [6.318, 6.711, 5.004], [4.853, 5.332, 10.732], [1.421, 1.264, 5.258], [7.708, 4.132, 11.757], [6.534, 1.057, 5.683], [5.37, 5.598, 5.696], [6.77, 1.093, 9.539], [4.286, 4.986, 9.265], [7.886, 0.2, 10.278], [5.144, 1.3, 12.419], [9.181, 1.003, 5.324], [1.27, 0.757, 8.555], [9.239, 1.048, 10.333], [6.29, 6.046, 10.61], [0.269, 9.429, 5.459], [5.67, 9.144, 5.491], [7.275, 10.349, 11.778], [3.34, 7.385, 9.003], [2.613, 5.385, 7.299], [3.74, 6.378, 11.409], [7.86, 4.992, 7.86], [8.038, 2.604, 7.041], [5.821, 8.28, 14.068], [3.978, 0.631, 5.459], [2.709, 4.539, 5.915], [8.897, 5.986, 9.988], [2.59, 7.123, 10.444], [3.137, 3.019, 6.212], [5.168, 0.045, 7.756], [8.206, 8.943, 8.083], [1.185, 10.005, 9.584], [0.126, 0.5, 5.842], [1.202, 4.577, 5.322], [2.591, 0.856, 7.628], [7.416, 8.56, 14.015], [9.595, 8.329, 7.504], [6.825, 8.054, 5.765], [5.197, 8.735, 15.487], [2.78, 1.459, 6.127], [4.989, 10.014, 10.417], [8.992, 4.563, 5.521], [0.687, 6.24, 14.243], [10.44, 6.802, 5.53], [10.421, 2.75, 11.846], [10.389, 5.257, 6.003], [1.308, 9.847, 11.241], [3.793, 6.082, 8.14], [10.375, 9.451, 11.972], [9.448, 3.557, 9.471], [10.145, 2.398, 10.314], [3.939, 5.173, 5.027], [8.042, 10.459, 7.518], [7.034, 8.044, 7.394], [0.086, 0.824, 7.454], [4.993, 6.322, 7.096], [9.786, 8.22, 5.889], [7.77, 4.099, 6.511], [8.184, 9.181, 9.679], [9.235, 4.966, 8.73], [5.193, 0.685, 9.249], [6.305, 4.276, 5.852], [5.329, 0.082, 6.133], [7.737, 5.616, 11.208], [7.97, 1.132, 6.406], [10.423, 5.112, 7.638], [2.107, 8.4, 11.334], [2.387, 3.669, 20.218], [9.816, 7.133, 20.37], [5.868, 7.16, 23.942], [2.016, 10.164, 19.725], [4.26, 2.407, 18.458], [5.04, 3.8, 14.723], [4.546, 0.274, 20.04], [0.705, 5.03, 18.043], [8.631, 1.909, 22.179], [1.911, 8.906, 23.568], [4.497, 0.157, 22.469], [5.679, 6.639, 14.027], [9.744, 3.659, 22.469], [8.215, 9.255, 17.386], [5.909, 5.404, 21.986], [2.377, 3.538, 13.187], [8.632, 0.027, 15.911], [9.358, 2.686, 17.589], [8.31, 7.155, 23.994], [3.058, 0.157, 23.992], [3.382, 5.407, 22.18], [2.238, 6.646, 14.352], [0.617, 7.159, 23.94], [7.248, 2.738, 19.698], [5.868, 3.656, 23.944], [0.66, 8.905, 21.983], [3.058, 3.656, 23.996], [1.91, 5.406, 23.568], [8.309, 0.156, 23.992], [7.163, 8.906, 23.569], [1.868, 7.47, 19.642], [1.911, 1.904, 23.568], [4.608, 7.212, 20.402], [0.659, 5.407, 21.982], [9.806, 0.221, 20.303], [3.618, 8.734, 19.718], [6.548, 8.523, 18.428], [3.381, 1.908, 22.18], [8.633, 8.906, 22.179], [8.63, 5.408, 22.178], [2.701, 1.73, 19.632], [1.38, 1.987, 18.231], [9.949, 3.742, 20.281], [10.004, 8.792, 18.047], [8.309, 3.658, 23.996], [5.909, 1.899, 21.986], [5.547, 7.547, 17.044], [0.658, 1.898, 21.984], [4.75, 3.667, 16.692], [2.783, 3.756, 16.4], [7.161, 1.905, 23.57], [6.042, 1.442, 18.909], [8.286, 2.243, 15.844], [1.05, 5.07, 19.986], [0.866, 3.37, 16.873], [0.323, 8.906, 19.908], [4.496, 3.658, 22.472], [0.485, 3.529, 13.543], [3.058, 7.156, 23.994], [5.909, 8.904, 21.986], [5.26, 5.521, 17.255], [9.747, 0.158, 22.467], [7.161, 5.406, 23.57], [3.381, 8.907, 22.179], [0.618, 3.659, 23.938], [4.496, 7.159, 22.469], [5.868, 0.158, 23.942], [0.617, 0.157, 23.94], [0.325, 5.509, 12.817], [9.102, 1.99, 19.463], [7.912, 4.024, 14.925], [9.747, 7.157, 22.467], [8.817, 10.099, 13.696], [8.027, 6.316, 14.588], [10.256, 7.213, 11.449], [1.578, 7.364, 16.962], [8.283, 6.645, 12.318], [5.129, 9.102, 12.852], [7.627, 7.407, 16.471], [4.212, 1.877, 9.584], [7.756, 0.45, 18.528], [10.455, 2.424, 15.179], [6.386, 2.271, 16.923], [0.393, 4.965, 15.236], [3.833, 8.338, 17.81], [3.82, 5.271, 13.638], [7.277, 6.031, 19.766], [3.292, 2.229, 11.484], [6.533, 3.042, 13.192], [1.264, 6.275, 10.238], [7.882, 1.523, 13.955]]}, "structure_after_r2SCAN": {"cell_angstrom": [10.5, 10.5, 29.0], "elements": "O O O O Si O O Si O O O Si O O Si O O Si O O O O O O O O O O Si O Si O Si O O Si O Si O O O O Si O Si O O Si O O Si Si Si O O Si O O O O O Si Si O Si Si O Si Si Si O O O O O O O O O O O Hf Hf O Hf Hf O O O O O O O O O O O O O Hf O Hf O Hf O O O Hf O O O O Hf O O O O O Hf O Hf O Hf Hf Hf Hf Hf Hf Hf Hf O O O Hf Hf O O Hf O O O Hf O Hf Gd Gd Gd Ra O O O O O O O O O Gd Ra Gd Gd O O", "tags": "1011110101001111001100110100100110001000100101010101011100000001010010011121111122212121112221212222221212111222111122121121111121221222222211121111111111111111111", "positions_angstrom": [[1.092, 2.041, 9.581], [8.316, 8.392, 5.183], [4.877, 4.172, 11.825], [2.24, 0.528, 12.008], [5.594, 10.39, 11.94], [10.357, 7.806, 14.424], [6.318, 6.711, 5.004], [4.913, 5.399, 10.769], [1.421, 1.264, 5.258], [7.787, 4.168, 11.564], [6.534, 1.057, 5.683], [5.37, 5.598, 5.696], [6.798, 1.092, 9.506], [4.323, 5.031, 9.295], [7.914, 0.236, 10.281], [5.188, 1.385, 12.4], [9.181, 1.003, 5.324], [1.27, 0.757, 8.555], [9.246, 1.119, 10.4], [6.338, 6.154, 10.616], [0.269, 9.429, 5.459], [5.67, 9.144, 5.491], [7.301, 10.412, 11.785], [3.389, 7.424, 8.963], [2.613, 5.385, 7.299], [3.798, 6.44, 11.406], [7.86, 4.992, 7.86], [8.038, 2.604, 7.041], [6.018, 8.171, 13.951], [3.978, 0.631, 5.459], [2.709, 4.539, 5.915], [8.913, 6.046, 9.919], [2.674, 7.138, 10.42], [3.137, 3.019, 6.212], [5.168, 0.045, 7.756], [8.206, 8.943, 8.083], [1.266, 10.018, 9.587], [0.126, 0.5, 5.842], [1.202, 4.577, 5.322], [2.591, 0.856, 7.628], [7.574, 8.654, 14.021], [9.595, 8.329, 7.504], [6.825, 8.054, 5.765], [5.433, 8.253, 15.47], [2.78, 1.459, 6.127], [5.034, 10.029, 10.445], [8.992, 4.563, 5.521], [0.996, 6.665, 14.216], [10.44, 6.802, 5.53], [10.542, 2.888, 11.836], [10.389, 5.257, 6.003], [1.458, 9.899, 11.232], [3.793, 6.082, 8.14], [10.487, 9.555, 11.886], [9.49, 3.562, 9.444], [10.186, 2.453, 10.346], [3.939, 5.173, 5.027], [8.042, 10.459, 7.518], [7.034, 8.044, 7.394], [0.086, 0.824, 7.454], [4.993, 6.322, 7.096], [9.786, 8.22, 5.889], [7.77, 4.099, 6.511], [8.245, 9.213, 9.683], [9.235, 4.966, 8.73], [5.208, 0.69, 9.252], [6.305, 4.276, 5.852], [5.329, 0.082, 6.133], [7.791, 5.694, 11.181], [7.97, 1.132, 6.406], [10.423, 5.112, 7.638], [2.178, 8.422, 11.304], [3.394, 4.612, 19.67], [11.018, 7.748, 19.934], [7.107, 7.847, 23.472], [3.111, 10.88, 19.318], [5.043, 2.866, 18.36], [5.629, 3.97, 14.716], [5.82, 0.817, 19.82], [1.491, 5.821, 17.703], [9.87, 2.595, 21.71], [3.15, 9.592, 23.098], [5.736, 0.844, 21.999], [5.973, 6.586, 13.583], [10.983, 4.345, 21.999], [9.013, 9.75, 17.319], [7.148, 6.09, 21.516], [2.392, 3.768, 13.136], [9.315, 0.298, 15.71], [10.008, 3.516, 17.278], [9.549, 7.841, 23.524], [4.297, 0.843, 23.523], [4.62, 6.094, 21.71], [2.554, 7.015, 14.354], [1.856, 7.845, 23.47], [8.263, 3.367, 19.321], [7.107, 4.343, 23.474], [1.899, 9.591, 21.513], [4.297, 4.343, 23.526], [3.149, 6.093, 23.098], [9.548, 0.842, 23.522], [8.402, 9.592, 23.099], [2.94, 8.091, 19.169], [3.15, 2.591, 23.098], [5.738, 7.9, 19.788], [1.898, 6.094, 21.512], [10.966, 0.872, 19.911], [4.821, 9.598, 19.402], [7.168, 9.59, 18.134], [4.62, 2.594, 21.71], [9.872, 9.592, 21.709], [9.869, 6.094, 21.708], [3.317, 2.632, 19.503], [1.778, 2.731, 18.251], [10.909, 4.412, 19.92], [10.938, 9.429, 17.743], [9.548, 4.344, 23.526], [7.148, 2.585, 21.516], [6.243, 7.954, 17.268], [1.897, 2.584, 21.514], [5.405, 4.073, 16.694], [3.434, 4.316, 16.16], [8.4, 2.591, 23.1], [7.086, 1.984, 18.664], [9.006, 2.499, 15.714], [2.235, 6.31, 19.47], [1.482, 4.108, 16.726], [1.477, 9.605, 19.443], [5.734, 4.344, 22.002], [0.446, 3.896, 13.503], [4.297, 7.843, 23.524], [7.148, 9.591, 21.516], [6.106, 5.865, 17.194], [10.986, 0.844, 21.997], [8.4, 6.093, 23.1], [4.62, 9.593, 21.709], [1.857, 4.345, 23.468], [5.735, 7.845, 21.999], [7.107, 0.844, 23.472], [1.856, 0.843, 23.47], [0.581, 5.911, 12.805], [10.211, 2.666, 19.118], [8.814, 4.198, 14.511], [10.986, 7.844, 21.997], [9.06, 10.18, 13.599], [8.393, 6.503, 14.602], [10.334, 7.338, 11.276], [2.678, 8.991, 16.069], [8.46, 6.662, 12.288], [5.199, 9.218, 12.976], [8.242, 7.785, 16.638], [4.245, 1.901, 9.559], [8.872, 1.135, 18.194], [11.033, 2.685, 15.099], [7.138, 2.774, 16.748], [0.686, 5.335, 15.15], [4.703, 9.246, 17.518], [3.979, 5.232, 13.866], [8.716, 5.978, 19.185], [3.266, 2.361, 11.451], [6.775, 3.067, 13.12], [1.351, 6.299, 10.137], [8.258, 1.682, 13.921]]}, "run_times": ["melt and quench of 2 cells with the learned potential PET-MAD, 64 runs (163 atoms): 2,218 to 5,334 s each on 4 vCPUs (AMD EPYC, Intel Xeon).", "r²SCAN relaxation in VASP, 128 runs (163 atoms): 1,166 to 4,806 s each on 16 vCPUs (AMD EPYC, Intel Xeon).", "HSE06 single point in VASP, 4 runs (163 atoms): 1,309 to 2,585 s each on 16 vCPUs (AMD EPYC, Intel Xeon)."]}